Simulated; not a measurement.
{"formula": "Sr5V3O13", "space_group": "P6_3/m", "property": "band gap", "method": {"name": "HSE06, without phonons or spin–orbit coupling", "program": "dft", "known_error": "We have no test on such magnets, and in our tests on 44 magnetic insulators of 3d metals HSE06 missed the measured gap by 0.7 eV on average."}, "notes": ["The remaining notes are on the crystal's structure and ground state.", "r²SCAN can choose the wrong magnetic order, or give one to a crystal that really has none."], "values": {"band_gap_eV": 3.48, "gap_type": "indirect, but nearly direct", "valence_top_at": "L", "conduction_bottom_at": "A", "least_direct_gap_eV": 3.5, "least_direct_gap_at": "L"}, "structure": {"cell": {"a": 10.072, "c": 7.426}, "sites": [["Sr", "4f", "1/3", "2/3", 0.0014], ["Sr", "6h", 0.0097, 0.2561, 0.25], ["V", "6h", 0.3996, 0.3665, 0.25], ["O", "2a", 0, 0, 0.25], ["O", "6h", 0.1625, 0.6787, 0.25], ["O", "6h", 0.5327, 0.1292, 0.25], ["O", "12i", 0.094, 0.3433, 0.5669]], "relaxed_in": "r²SCAN", "starting_structure": "a calculated one from the Alexandria database"}, "ground_state": {"method": "r²SCAN", "program": "dft", "energy_above_hull_meV_per_atom": 20, "band_gap_eV": 1.93, "magnetic_order": "antiferromagnetic"}, "run_times": {"this_property": ["HSE06 single point with band energies (42 atoms, 12 k-points, bands at 4 k-points, spin-polarised): 2.1 min on 32 vCPUs (AMD EPYC)."]}}